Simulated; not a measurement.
{"material": "amorphous Si₀.₇Nb₀.₃O₂.₁₅ on monolayer MoS₂", "family": "amorphous insulators on monolayer channels", "design": {"channel": "MoS2", "host": "Si", "guest": "Nb", "share": 0.3, "nitrogen": 0}, "what": "one periodic stack of amorphous Si₀.₇Nb₀.₃O₂.₁₅ and monolayer MoS₂, with two interfaces", "formula": "Mo12Nb12H8O90S24Si28", "method": "A stack is periodic, with one perfect trigonal prismatic sheet of 12 formula units between the two faces of a film of the insulator. The film was melted and quenched alone by the learned potential PET-MAD, with every mass set to 25 u, and four hydrogens on each face, which extra anions balance (two H₂O in an oxide). Restraints kept it within 21 Å, the anions apart, and each hydrogen on an anion near its face. That potential, with D3's dispersion, laid the sheet on the film and set the stack's height. Then r²SCAN+rVV10 relaxed its atoms for up to about eight steps at Γ, and r²SCAN at one other k-point lined up the sheet and the film's middle by the potentials at their atoms. The insulator's edges are medians over 6 cells of the glass alone, which PET-MAD quenched and r²SCAN relaxed. They are from PBE0 with 1/ε∞ of exact exchange, in one snapshot of PET-MAD's zero-point and 300 K vibrations. The sheet is cut from the 2H crystal, as r²SCAN+rVV10 relaxes that. Its edges are the free sheet's in HSE06, each moved as spin–orbit coupling moves r²SCAN's. The code is our DFT code, but for the crystal, the spin–orbit shifts and the glass's ε∞, which are VASP's.", "check_against_measurements": {"summary": "This method failed its check, against 20 barriers for holes by photoemission on MoS₂ and WS₂ of one or more layers. A change of insulator was 1.31 eV off (root mean square), where 0.5 was allowed and predicting no change gives 1.28. The values were 1.0 eV off, and the worst, one each of TiO₂ and ZnO, 2.5 eV. Three changes of channel on silica were 0.95 eV off, against 0.57. Six conduction edges by internal photoemission were from 0.4 eV too low to 1.4 eV too high. These figures are from before hydrogen was tethered to the anions in the melt. The channel's gap, which the barrier for electrons subtracts, is unchecked, as are the density, the permittivity and the bonds.", "properties": {}}, "caveats": ["The barriers rest on the dipoles of the film's faces, which the potential and the assumed amount of hydrogen set, and the standard errors leave that out. The potential feels no long-range field, and nothing keeps a film unpolarised. So a stack's barriers are for the film's middle, between faces whose own can differ by 2 eV. An insulator that is grown on a sheet may meet it quite differently, and its screening of the sheet's gap isn't included.", "A stack has a gap if r²SCAN gives it over 0.3 eV at its one k-point. The others are averaged in, and the mean is unsound if they are the majority.", "By our own rule, a cell is partly crystallised if its cations' strongest Bragg peak is over half a perfect crystal's. Glassy ones have 0.15 to 0.4 of it, and some lie between.", "The hybrid's gaps of these glasses can miss those of real films by about 2 eV either way. Silica's is 9.9 eV against a measured 8.9 (Afanas'ev and Stesmans, 2000).", "The quick quench leaves defects in some films, such as molecules of water, or silicon with under four anions."], "against_photoemission": "This very pair wasn't compared. In the check's SiO₂ on monolayer MoS₂, the insulator's conduction edge over the channel's valence edge is 1.41 eV above one group's measured value. In the check's SiO₂ on multilayer MoS₂, the insulator's conduction edge over the channel's valence edge is 0.97 eV above one group's measured value. This design may miss by another amount.", "this_stack": {"electron_barrier_ev": 2.089, "hole_barrier_ev": 3.383, "r2scan_gap_at_one_k_point_ev": 1.541}, "mean_of_all_stacks": {"electron_barrier_ev": 1.332, "hole_barrier_ev": 4.138, "percent_with_a_gap": 87.5}, "partly_crystallised": false, "strongest_bragg_peak_of_the_cations": 0.241, "closest_pair_across_without_hydrogen": {"atoms": "S–O", "angstrom": 2.81}, "hydrogens_on_no_anion": 0, "oxygens_with_two_or_more_hydrogens": 0, "silicons_with_under_four_anions": 0, "quench_ps": 14.4, "structure_from_learned_potential": {"lattice_angstrom": [[11.0, 0.0, 0.0], [-5.5, 9.526, 0.0], [0.0, 0.0, 27.431]], "sites_fractional": [["Mo", 0.1811, 0.6596, 0.052], ["S", 0.8493, 0.3269, 0.9948], ["S", 0.8469, 0.3282, 0.1075], ["Mo", 0.3474, 0.9942, 0.0515], ["S", 0.016, 0.6607, 0.995], ["S", 0.0142, 0.6608, 0.1083], ["Mo", 0.1825, 0.1598, 0.0509], ["S", 0.8487, 0.826, 0.9942], ["S", 0.8481, 0.8272, 0.1075], ["Mo", 0.3483, 0.4932, 0.0518], ["S", 0.0164, 0.1613, 0.994], ["S", 0.0159, 0.1588, 0.1072], ["Mo", 0.5156, 0.8266, 0.0515], ["S", 0.1817, 0.4926, 0.9955], ["S", 0.1812, 0.4931, 0.1087], ["Mo", 0.5137, 0.3265, 0.0515], ["S", 0.1817, 0.9932, 0.9945], ["S", 0.1816, 0.994, 0.1081], ["Mo", 0.6812, 0.6603, 0.0511], ["S", 0.3482, 0.3277, 0.9946], ["S", 0.3476, 0.3265, 0.1083], ["Mo", 0.8495, 0.9934, 0.0503], ["S", 0.5141, 0.6596, 0.9947], ["S", 0.5155, 0.6605, 0.1081], ["Mo", 0.6812, 0.1607, 0.0509], ["S", 0.3487, 0.8275, 0.9956], ["S", 0.3483, 0.8275, 0.1079], ["Mo", 0.8479, 0.4942, 0.0512], ["S", 0.5138, 0.1603, 0.9946], ["S", 0.5148, 0.1603, 0.1081], ["Mo", 0.0155, 0.8274, 0.0513], ["S", 0.6805, 0.4935, 0.9947], ["S", 0.6811, 0.4943, 0.1079], ["Mo", 0.0151, 0.3264, 0.0517], ["S", 0.6813, 0.9933, 0.9941], ["S", 0.6846, 0.9958, 0.1069], ["O", 0.2844, 0.5163, 0.4346], ["O", 0.6571, 0.3263, 0.7742], ["Si", 0.4759, 0.3331, 0.2748], ["Si", 0.323, 0.6367, 0.8592], ["O", 0.5993, 0.8503, 0.7754], ["Si", 0.9383, 0.3385, 0.245], ["Nb", 0.2248, 0.156, 0.4465], ["O", 0.026, 0.7037, 0.3088], ["O", 0.1538, 0.741, 0.7526], ["Nb", 0.654, 0.8924, 0.6062], ["O", 0.1356, 0.0369, 0.6204], ["O", 0.2453, 0.6033, 0.8064], ["O", 0.4859, 0.0554, 0.3811], ["O", 0.7666, 0.7562, 0.2825], ["O", 0.0657, 0.8014, 0.3961], ["Si", 0.5087, 0.2144, 0.3756], ["O", 0.5351, 0.8741, 0.2004], ["Si", 0.9941, 0.4012, 0.6853], ["O", 0.7626, 0.5777, 0.8327], ["O", 0.8674, 0.0885, 0.5132], ["Si", 0.6276, 0.8588, 0.8339], ["Si", 0.8657, 0.1326, 0.8212], ["O", 0.9621, 0.511, 0.3805], ["O", 0.059, 0.22, 0.5856], ["O", 0.8349, 0.9631, 0.4261], ["O", 0.4915, 0.66, 0.2715], ["O", 0.8502, 0.4869, 0.4658], ["O", 0.0332, 0.9153, 0.2544], ["Si", 0.8704, 0.5328, 0.8536], ["O", 0.8056, 0.5976, 0.3811], ["O", 0.2376, 0.1955, 0.8686], ["Si", 0.5327, 0.2121, 0.7411], ["Si", 0.4002, 0.8864, 0.3793], ["O", 0.4372, 0.0729, 0.7737], ["O", 0.3296, 0.8332, 0.325], ["O", 0.7939, 0.405, 0.8918], ["O", 0.6681, 0.3167, 0.3978], ["O", 0.2761, 0.9729, 0.6947], ["Si", 0.2206, 0.495, 0.4889], ["O", 0.8, 0.2257, 0.2751], ["Si", 0.9852, 0.2351, 0.5353], ["O", 0.5107, 0.2573, 0.3185], ["O", 0.225, 0.2426, 0.6784], ["O", 0.0878, 0.1678, 0.3996], ["O", 0.8389, 0.1073, 0.3514], ["O", 0.0053, 0.6716, 0.876], ["O", 0.8974, 0.3078, 0.5537], ["O", 0.4555, 0.1624, 0.6158], ["Nb", 0.0152, 0.1187, 0.6434], ["O", 0.9465, 0.2615, 0.1951], ["O", 0.2604, 0.0026, 0.4574], ["O", 0.3283, 0.9222, 0.2395], ["O", 0.9555, 0.9873, 0.6996], ["Si", 0.9697, 0.961, 0.7558], ["Si", 0.3317, 0.3475, 0.7212], ["O", 0.413, 0.5075, 0.7045], ["Si", 0.7478, 0.694, 0.803], ["O", 0.2953, 0.5451, 0.3452], ["O", 0.259, 0.3275, 0.7737], ["O", 0.6234, 0.6261, 0.763], ["O", 0.8553, 0.0198, 0.263], ["O", 0.003, 0.2471, 0.8515], ["O", 0.3912, 0.234, 0.4023], ["Nb", 0.5629, 0.7113, 0.5212], ["O", 0.9761, 0.2463, 0.6781], ["O", 0.1368, 0.019, 0.7667], ["O", 0.0636, 0.7496, 0.4875], ["O", 0.3414, 0.3613, 0.2798], ["O", 0.9193, 0.5525, 0.5559], ["O", 0.6217, 0.0462, 0.6205], ["O", 0.7294, 0.3296, 0.6137], ["Si", 0.8857, 0.4177, 0.5888], ["Si", 0.7698, 0.0772, 0.2977], ["Si", 0.9857, 0.5845, 0.5004], ["O", 0.6149, 0.8133, 0.6724], ["O", 0.2884, 0.8064, 0.4233], ["O", 0.0461, 0.0177, 0.4843], ["O", 0.9194, 0.4729, 0.8079], ["Nb", 0.4295, 0.8302, 0.259], ["Si", 0.6122, 0.6304, 0.2943], ["O", 0.891, 0.7987, 0.7733], ["Nb", 0.2964, 0.1107, 0.6551], ["O", 0.4302, 0.2697, 0.719], ["O", 0.7271, 0.0204, 0.8515], ["O", 0.4765, 0.7761, 0.861], ["O", 0.5663, 0.8754, 0.5428], ["Si", 0.2158, 0.635, 0.7511], ["O", 0.7646, 0.8207, 0.5072], ["O", 0.604, 0.9614, 0.2934], ["Si", 0.9037, 0.9106, 0.2843], ["O", 0.313, 0.2817, 0.4903], ["Nb", 0.1786, 0.8889, 0.2865], ["O", 0.9303, 0.4752, 0.2291], ["Nb", 0.2449, 0.9333, 0.7719], ["O", 0.2209, 0.8903, 0.8373], ["Nb", 0.2003, 0.3113, 0.841], ["Nb", 0.4544, 0.629, 0.3983], ["O", 0.9255, 0.0483, 0.7908], ["Si", 0.9339, 0.0533, 0.3806], ["O", 0.8641, 0.3941, 0.7151], ["Si", 0.8081, 0.4627, 0.408], ["Nb", 0.2768, 0.4939, 0.2836], ["O", 0.4538, 0.2461, 0.2247], ["O", 0.6063, 0.7006, 0.5876], ["O", 0.5652, 0.5991, 0.352], ["Si", 0.8161, 0.3521, 0.7706], ["O", 0.2387, 0.0243, 0.3266], ["O", 0.5935, 0.1765, 0.6934], ["O", 0.2756, 0.6469, 0.2469], ["O", 0.9461, 0.9483, 0.3409], ["O", 0.1105, 0.3302, 0.4991], ["O", 0.1168, 0.5574, 0.497], ["O", 0.227, 0.6596, 0.8989], ["O", 0.7134, 0.7778, 0.8443], ["O", 0.815, 0.2092, 0.7834], ["O", 0.8449, 0.9837, 0.6114], ["O", 0.3612, 0.5812, 0.5234], ["O", 0.1282, 0.4925, 0.7205], ["O", 0.0007, 0.4703, 0.6331], ["Nb", 0.5286, 0.7056, 0.7254], ["O", 0.4998, 0.8141, 0.387], ["Si", 0.1683, 0.8415, 0.4434], ["Si", 0.8837, 0.9676, 0.4824], ["O", 0.5557, 0.6445, 0.4539], ["O", 0.0801, 0.378, 0.2761], ["Si", 0.9712, 0.6615, 0.3642], ["O", 0.3207, 0.4904, 0.8712], ["O", 0.3653, 0.7213, 0.724], ["O", 0.6061, 0.4935, 0.2698], ["Si", 0.6069, 0.181, 0.634], ["H", 0.4437, 0.1542, 0.2274], ["H", 0.9404, 0.1728, 0.2024], ["H", 0.9455, 0.5442, 0.2537], ["H", 0.6362, 0.9217, 0.2005], ["H", 0.1357, 0.8155, 0.854], ["H", 0.7432, 0.4163, 0.9185], ["H", 0.0766, 0.6529, 0.8905], ["H", 0.2763, 0.7234, 0.9258]]}, "structure_after_r2scan": {"lattice_angstrom": [[11.0, 0.0, 0.0], [-5.5, 9.526, 0.0], [0.0, 0.0, 27.431]], "sites_fractional": [["Mo", 0.2082, 0.6597, 0.0523], ["S", 0.8762, 0.3274, 0.9946], ["S", 0.8745, 0.329, 0.1079], ["Mo", 0.3753, 0.9947, 0.0518], ["S", 0.0428, 0.661, 0.9954], ["S", 0.0415, 0.6606, 0.109], ["Mo", 0.2096, 0.1609, 0.0514], ["S", 0.8761, 0.827, 0.9944], ["S", 0.8756, 0.8279, 0.1085], ["Mo", 0.3757, 0.4941, 0.0522], ["S", 0.0431, 0.1616, 0.9943], ["S", 0.043, 0.1598, 0.108], ["Mo", 0.5429, 0.8274, 0.0519], ["S", 0.2088, 0.4929, 0.9956], ["S", 0.2079, 0.4928, 0.1094], ["Mo", 0.542, 0.3274, 0.0519], ["S", 0.209, 0.994, 0.9945], ["S", 0.2091, 0.9947, 0.1088], ["Mo", 0.7088, 0.6612, 0.0516], ["S", 0.3761, 0.3285, 0.9948], ["S", 0.3755, 0.327, 0.1089], ["Mo", 0.8765, 0.9942, 0.051], ["S", 0.5415, 0.6605, 0.9948], ["S", 0.5429, 0.6614, 0.109], ["Mo", 0.7089, 0.1613, 0.0514], ["S", 0.3757, 0.8275, 0.9957], ["S", 0.3751, 0.8274, 0.1085], ["Mo", 0.8753, 0.4944, 0.0515], ["S", 0.5419, 0.1611, 0.9947], ["S", 0.5425, 0.1608, 0.1088], ["Mo", 0.0426, 0.8278, 0.0518], ["S", 0.7081, 0.4939, 0.9947], ["S", 0.7089, 0.4945, 0.1087], ["Mo", 0.0417, 0.3269, 0.052], ["S", 0.7089, 0.994, 0.9944], ["S", 0.7113, 0.9956, 0.1079], ["O", 0.2757, 0.5097, 0.4343], ["O", 0.6466, 0.3323, 0.7722], ["Si", 0.4713, 0.333, 0.2753], ["Si", 0.3108, 0.6428, 0.8582], ["O", 0.6104, 0.8643, 0.7721], ["Si", 0.9348, 0.3292, 0.2427], ["Nb", 0.219, 0.1523, 0.4487], ["O", 0.0256, 0.6982, 0.3073], ["O", 0.1451, 0.7456, 0.7509], ["Nb", 0.6406, 0.8888, 0.6042], ["O", 0.1223, 0.0371, 0.6214], ["O", 0.2109, 0.5936, 0.8096], ["O", 0.4764, 0.0512, 0.3812], ["O", 0.7651, 0.7545, 0.2861], ["O", 0.0565, 0.7931, 0.395], ["Si", 0.4994, 0.2105, 0.3761], ["O", 0.5442, 0.8806, 0.2021], ["Si", 0.984, 0.4031, 0.6843], ["O", 0.7515, 0.5849, 0.8374], ["O", 0.8602, 0.084, 0.5137], ["Si", 0.6195, 0.8696, 0.8314], ["Si", 0.8596, 0.1449, 0.8216], ["O", 0.9551, 0.5039, 0.3795], ["O", 0.0475, 0.2191, 0.5867], ["O", 0.8301, 0.9589, 0.4269], ["O", 0.4906, 0.6608, 0.2724], ["O", 0.8421, 0.4852, 0.4641], ["O", 0.0295, 0.9123, 0.2556], ["Si", 0.8617, 0.5372, 0.8534], ["O", 0.7995, 0.5916, 0.3779], ["O", 0.2303, 0.207, 0.8675], ["Si", 0.5224, 0.2147, 0.7397], ["Si", 0.3946, 0.8823, 0.3784], ["O", 0.4279, 0.0776, 0.7735], ["O", 0.3268, 0.8276, 0.3241], ["O", 0.791, 0.3985, 0.887], ["O", 0.66, 0.3119, 0.3977], ["O", 0.2675, 0.9801, 0.6946], ["Si", 0.2122, 0.4902, 0.4885], ["O", 0.7988, 0.2235, 0.2753], ["Si", 0.9766, 0.232, 0.5353], ["O", 0.5015, 0.2548, 0.3193], ["O", 0.2136, 0.2458, 0.678], ["O", 0.0825, 0.1669, 0.4029], ["O", 0.8376, 0.1078, 0.3528], ["O", 0.9959, 0.6725, 0.8778], ["O", 0.8877, 0.3051, 0.552], ["O", 0.4455, 0.1647, 0.6151], ["Nb", 0.0018, 0.1172, 0.6445], ["O", 0.9405, 0.2422, 0.1953], ["O", 0.2515, 0.9964, 0.4558], ["O", 0.3305, 0.9234, 0.2395], ["O", 0.9415, 0.9874, 0.7013], ["Si", 0.9578, 0.9655, 0.7579], ["Si", 0.3222, 0.3511, 0.7204], ["O", 0.4072, 0.5115, 0.7037], ["Si", 0.7337, 0.6981, 0.8066], ["O", 0.2903, 0.5488, 0.3449], ["O", 0.2493, 0.3325, 0.7727], ["O", 0.61, 0.6259, 0.7661], ["O", 0.8528, 0.0172, 0.2648], ["O", 0.9965, 0.2597, 0.852], ["O", 0.384, 0.2321, 0.4039], ["Nb", 0.5545, 0.7053, 0.52], ["O", 0.9637, 0.247, 0.6789], ["O", 0.1252, 0.02, 0.7672], ["O", 0.058, 0.7457, 0.4866], ["O", 0.3389, 0.3638, 0.2801], ["O", 0.9094, 0.5494, 0.5544], ["O", 0.6084, 0.0442, 0.6188], ["O", 0.7213, 0.3276, 0.613], ["Si", 0.8763, 0.415, 0.5871], ["Si", 0.7678, 0.0759, 0.2991], ["Si", 0.9769, 0.5804, 0.499], ["O", 0.5946, 0.8109, 0.6705], ["O", 0.2808, 0.8006, 0.4219], ["O", 0.0397, 0.0119, 0.4864], ["O", 0.9087, 0.4903, 0.8037], ["Nb", 0.4324, 0.8317, 0.2586], ["Si", 0.6091, 0.6287, 0.2955], ["O", 0.8768, 0.805, 0.7771], ["Nb", 0.2869, 0.1158, 0.6543], ["O", 0.4195, 0.2717, 0.7175], ["O", 0.7177, 0.0304, 0.8501], ["O", 0.4595, 0.7868, 0.8522], ["O", 0.5557, 0.8699, 0.5404], ["Si", 0.1999, 0.6338, 0.7533], ["O", 0.7574, 0.817, 0.5084], ["O", 0.6016, 0.9614, 0.2961], ["Si", 0.902, 0.9092, 0.2863], ["O", 0.307, 0.2726, 0.4942], ["Nb", 0.1769, 0.8855, 0.2852], ["O", 0.924, 0.4616, 0.223], ["Nb", 0.2355, 0.937, 0.7715], ["O", 0.2096, 0.8899, 0.8365], ["Nb", 0.1936, 0.3232, 0.8403], ["Nb", 0.4447, 0.6243, 0.3973], ["O", 0.9215, 0.0613, 0.7917], ["Si", 0.9308, 0.0521, 0.3821], ["O", 0.8542, 0.3998, 0.7129], ["Si", 0.801, 0.4582, 0.4062], ["Nb", 0.274, 0.4965, 0.2826], ["O", 0.4483, 0.2448, 0.2254], ["O", 0.5974, 0.6994, 0.5876], ["O", 0.5585, 0.5942, 0.3529], ["Si", 0.8068, 0.362, 0.7688], ["O", 0.2352, 0.0174, 0.3266], ["O", 0.5836, 0.1772, 0.6926], ["O", 0.2752, 0.648, 0.2455], ["O", 0.9474, 0.9501, 0.3425], ["O", 0.1042, 0.3252, 0.4996], ["O", 0.106, 0.5501, 0.4963], ["O", 0.2239, 0.6682, 0.9008], ["O", 0.6961, 0.7826, 0.8467], ["O", 0.8115, 0.2232, 0.7833], ["O", 0.8319, 0.9834, 0.6129], ["O", 0.3516, 0.5776, 0.5235], ["O", 0.1187, 0.4976, 0.7191], ["O", 0.9926, 0.4686, 0.6312], ["Nb", 0.5228, 0.7086, 0.726], ["O", 0.4952, 0.8115, 0.3876], ["Si", 0.1604, 0.8354, 0.4417], ["Si", 0.8775, 0.963, 0.4833], ["O", 0.5469, 0.6412, 0.4541], ["O", 0.0786, 0.3775, 0.2737], ["Si", 0.9661, 0.6544, 0.362], ["O", 0.3214, 0.5026, 0.8692], ["O", 0.3592, 0.7199, 0.7336], ["O", 0.604, 0.4924, 0.2707], ["Si", 0.5958, 0.1797, 0.6329], ["H", 0.4434, 0.155, 0.2281], ["H", 0.9401, 0.1578, 0.2054], ["H", 0.9385, 0.5333, 0.2464], ["H", 0.6445, 0.9371, 0.1981], ["H", 0.1273, 0.8159, 0.8546], ["H", 0.7466, 0.3993, 0.9173], ["H", 0.065, 0.6545, 0.8941], ["H", 0.2777, 0.7293, 0.9278]]}, "definitions": "The barrier for holes is the channel's valence edge less the insulator's, and that for electrons is the insulator's conduction edge less the channel's. By our own rule, the glass's valence edge passes over one filled level for every 20 anions, which in oxides usually puts it 0.2 to 0.7 eV under the highest, and with nitrogen can put it further. Its conduction edge passes over up to as many empty levels that are spread over fewer than ten atoms.", "run_times": ["r²SCAN and HSE06 on the channel in our DFT code, 2 runs (3 to 12 atoms): 8 to 30 s each on 16 vCPUs (AMD EPYC, Intel Xeon).", "melt, quench and vibrations of the glass with PET-MAD, 6 runs (107 atoms): 1,964 to 2,079 s each on 4 vCPUs (AMD EPYC).", "r²SCAN relaxation of the glass in our DFT code, 6 runs (107 atoms): 195 to 845 s each on 16 vCPUs (AMD EPYC).", "levels of the glass in our DFT code, once with HSE06 and twice with dielectric-dependent PBE0, 6 runs (107 atoms): 280 to 565 s each on 16 vCPUs (AMD EPYC, Intel Xeon).", "melt and quench of the film with PET-MAD, 16 runs (138 atoms): 1,981 to 4,602 s each on 4 vCPUs (AMD EPYC).", "relaxation of the sheet on the film with PET-MAD and D3, 16 runs (174 atoms): 492 to 724 s each on 4 vCPUs (AMD EPYC).", "r²SCAN+rVV10 relaxation of the stack in our DFT code, 16 runs (174 atoms): 58 to 160 s each on 16 vCPUs (AMD EPYC)."]}